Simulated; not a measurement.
{"formula": "ErVO4", "space_group": "I4_1/a", "property": "large polarons", "method": {"name": "r²SCAN, by Fröhlich's model and Feynman's solution of it, from the band masses, the Born charges and the vibrations at Γ", "program": "our DFT code", "known_error": "In our tests on six simple semiconductors and halides, the electrons' coupling lay within 20% of the value that follows from measurements in five (listed by Devreese, arXiv:cond-mat/0004497) and was half of it in CuCl (whose measured phonon we took from memory), and holes, edges of d or f bands and compounds of Pb, Bi or Po weren't tested; none of those tests used our PAW files with 4f in the core."}, "notes": ["With 4f held in the core, the band edges are those of the other electrons, and the real crystal may have a 4f level between them.", "Masses are in electron masses, at the polar phonons' energy from each band edge, and α is the Fröhlich coupling. The model leaves out short-range forces, which can trap a carrier whatever its α.", "Here k is in the reciprocal vectors of the cell that is given.", "The remaining notes are on the crystal's structure and ground state.", "The measured crystal that matches it was made under high pressure, and may be only metastable at normal pressure.", "A real form can lie above another if it is made at high pressure or temperature. DFT can also misrank two forms, as r²SCAN puts rutile above anatase, and hcp Co above bcc.", "Er is calculated as trivalent, with its 4f electrons held in the core, so their moment and levels are left out. Its PAW file is pslibrary's, regenerated with an added f projector that was set by agreement with VASP.", "The gap in r²SCAN is usually too narrow, but the 4f levels that are left out, above all Pr's and Tb's, can really lie inside a wide gap, and make the real one narrower still."], "structure": {"origin_choice": 2, "cell": {"a": 4.989, "c": 11.062}, "sites": [["Er", "4a", 0, 0.25, 0.125], ["V", "4b", 0, 0.25, 0.625], ["O", "16f", 0.1478, 0.0052, 0.294]], "relaxed_in": "r²SCAN", "starting_structure": "a measured one from the Crystallography Open Database"}, "values": {"electron_frohlich_coupling": 3.85, "electron_polaron_binding_meV": 259, "electron_polaron_mass_m_e": 7.4, "hole_frohlich_coupling": 3.93, "hole_polaron_binding_meV": 265, "hole_polaron_mass_m_e": 9.5, "mean_longitudinal_polar_phonon_meV": 64}, "ground_state": {"method": "r²SCAN", "program": "our DFT code", "energy_above_hull_meV_per_atom": 22, "magnetic_order_without_4f_moments": "none"}, "notes_on_the_results": {"notes": ["ε∞ is 4.67 and ε₀ is 15.5, and 1/ε∞ − 1/ε₀, as a mean over directions, is 0.149. The longitudinal polar modes that screen most lie between 29 and 114 meV. One mean stands for them only roughly.", "Electrons, at Γ: the conductivity mass is 2.7, and α uses ⟨√m⟩² = 2.9. Summed over the polar modes, α is 3.85, and with a mean phonon of 64 meV the length √(ħ/2mω) is 4.6 Å. The polaron is bound by 259 meV, and its mass is 7.4. By direction and band, the masses run from about 2.0 to 6.5 or more, so one mass stands for them only roughly. So heavy a carrier, with so short a length, may really be a small polaron, which this model doesn't describe.", "Holes, at Γ: the conductivity mass is 2.7, and α uses ⟨√m⟩² = 3.0, over 2 bands. Summed over the polar modes, α is 3.93, and with a mean phonon of 64 meV the length √(ħ/2mω) is 4.5 Å. The polaron is bound by 265 meV, and its mass is 9.5. With the band's anisotropy, the coupling is taken to add to the polaron's mass as α = 4.77 would in a round band. The bands' mixing, which is left out, would make the polaron heavier. By direction and band, the masses run from about 1.1 to 10 or more, so one mass stands for them only roughly. So heavy a carrier, with so short a length, may really be a small polaron, which this model doesn't describe. Another valley at a point near k = (0.01, 0.29, 1), 0.12 eV further from the gap, is left out.", "The remaining notes are on the crystal's structure and ground state.", "The crystal lies 22 meV per atom above another structure of this formula, a measured one (COD 1527109) in space group I4_1/amd."]}, "run_times": {"this_property": ["Our DFT code, r²SCAN DFPT Γ-point phonons, permittivity and Born charges with their ground state (12 atoms, 75 k-points): 2.4 min on 16 vCPUs (Intel Xeon).", "Our DFT code, r²SCAN single point with band energies, 5 runs (12 atoms, 75 k-points): from 6 s (bands at 10 k-points) to 10 s (bands at 49 k-points) on 4 vCPUs (Intel Xeon), summing to 35 s.", "Together these used 40 vCPU-minutes."]}}